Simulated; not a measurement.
{"formula": "Y2Ti2Si2C", "space_group": "I4/mmm", "property": "Bader charges", "method": {"name": "r²SCAN, with Bader's analysis of the density", "program": "our DFT code", "known_error": "In our tests on over 100 crystals, our DFT code's and VASP's mean charges of an element differed by 0.01 e in the median, and by about 0.3 e at most, in perchlorates, where our DFT code's match a calculation with all the electrons."}, "notes": ["A Bader charge is not an oxidation state: in a salt it's usually smaller, and in an alloy it also counts how the atoms share the space.", "Our own script averages the atoms' charges, and gives any maximum of the density on a bond between two like atoms of a non-metal or metalloid to those atoms.", "Electrons between the atoms, as in an electride, count as an atom's unless the density has a maximum there.", "The remaining notes are on the crystal's structure and ground state.", "r²SCAN can give a metal moments that are too large, or that the real one lacks, and can choose the wrong order."], "values": {"mean_charges_e": {"Y": 1.61, "Ti": 1.43, "Si": -2.04, "C": -2.02}, "mean_basin_volumes_Å3": {"Y": 16.6, "Ti": 10.1, "Si": 30.8, "C": 13.6}}, "structure": {"cell": {"a": 4.147, "c": 14.948}, "sites": [["Y", "4e", 0, 0, 0.1676], ["Ti", "4c", 0, 0.5, 0], ["Si", "4e", 0, 0, 0.3761], ["C", "2a", 0, 0, 0]], "relaxed_in": "r²SCAN", "starting_structure": "a calculated one from the Alexandria database"}, "ground_state": {"method": "r²SCAN", "program": "our DFT code", "energy_above_hull_meV_per_atom": 5, "magnetic_order": "ferromagnetic"}, "run_times": {"this_property": ["Our DFT code, r²SCAN single point with Bader charges (7 atoms, 1,152 k-points, spin-polarised): 32 s on 16 vCPUs (Intel Xeon)."]}}